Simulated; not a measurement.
{"formula": "Cs3Ba2PaS6", "space_group": "C2/m", "property": "Bader charges", "method": {"name": "r²SCAN+rVV10, with Bader's analysis of the density", "program": "our DFT code", "known_error": "In our tests on over 100 crystals, our DFT code's and VASP's mean charges of an element differed by 0.01 e in the median, and by about 0.3 e at most, in perchlorates, where our DFT code's match a calculation with all the electrons."}, "notes": ["A Bader charge is not an oxidation state: in a salt it's usually smaller, and in an alloy it also counts how the atoms share the space.", "Our own script averages the atoms' charges, and gives any maximum of the density on a bond between two like atoms of a non-metal or metalloid to those atoms.", "The values leave out spin–orbit coupling.", "The remaining notes are on the crystal's structure and ground state.", "Few compounds of Pa have been made, so a missing competing phase is likelier than usual.", "The gap in r²SCAN+rVV10 is typically 20 to 30% too narrow, by our tests.", "With spin–orbit coupling a gap in r²SCAN+rVV10 is usually too narrow, so it needn't be nearer the real one than the gap without."], "structure": {"cell": {"a": 7.703, "b": 13.277, "c": 8.327, "beta": 107.8}, "sites": [["Cs", "2a", 0, 0, 0], ["Cs", "4g", 0, 0.3246, 0], ["Ba", "4h", 0, 0.1657, 0.5], ["Pa", "2d", 0, 0.5, 0.5], ["S", "4i", 0.2793, 0, 0.6951], ["S", "8j", 0.2074, 0.356, 0.6906]], "relaxed_in": "r²SCAN+rVV10", "starting_structure": "a calculated one from the Alexandria database"}, "values": {"mean_charges_e": {"Cs": 0.79, "Ba": 1.47, "Pa": 2.37, "S": -1.28}, "mean_basin_volumes_Å3": {"Cs": 39.2, "Ba": 27.9, "Pa": 19.1, "S": 35.4}}, "ground_state": {"method": "r²SCAN+rVV10", "program": "our DFT code", "energy_above_hull_meV_per_atom": 0, "magnetic_order": "none"}, "run_times": {"this_property": ["Our DFT code, r²SCAN+rVV10 single point with Bader charges (12 atoms, 100 k-points): 13 s on 16 vCPUs (AMD EPYC)."]}}